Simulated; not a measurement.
{"formula": "CaAu2Zn4", "space_group": "P4_2/mnm", "property": "Bader charges", "method": {"name": "r²SCAN, with Bader's analysis of the density", "program": "our DFT code", "known_error": "In our tests on over 100 crystals, our DFT code's and VASP's mean charges of an element differed by 0.01 e in the median, and by about 0.3 e at most, in perchlorates, where our DFT code's match a calculation with all the electrons."}, "notes": ["A Bader charge is not an oxidation state: in a salt it's usually smaller, and in an alloy it also counts how the atoms share the space.", "Our own script averages the atoms' charges, and gives any maximum of the density on a bond between two like atoms of a non-metal or metalloid to those atoms.", "Electrons between the atoms, as in an electride, count as an atom's unless the density has a maximum there.", "The values leave out spin–orbit coupling."], "structure": {"cell": {"a": 7.61, "c": 4.304}, "sites": [["Ca", "2a", 0, 0, 0], ["Au", "4f", 0.2868, 0.2868, 0], ["Zn", "8i", 0.1445, 0.5979, 0]], "relaxed_in": "r²SCAN", "starting_structure": "a calculated one from the Alexandria database"}, "values": {"mean_charges_e": {"Ca": 1.45, "Au": -1.18, "Zn": 0.23}, "mean_basin_volumes_Å3": {"Ca": 13.7, "Au": 26.2, "Zn": 14.6}}, "ground_state": {"method": "r²SCAN", "program": "our DFT code", "energy_above_hull_meV_per_atom": 0, "magnetic_order": "none"}, "run_times": {"this_property": ["Our DFT code, r²SCAN single point with Bader charges (14 atoms, 350 k-points): 41 s on 4 vCPUs (AMD EPYC)."]}}